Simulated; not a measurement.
{"formula": "SrCuAgAs2", "space_group": "P4/nmm", "property": "optical response and colour of a metal", "method": {"name": "r²SCAN", "program": "dft", "known_error": "In our tests on 21 metals, its reflectance near 633 nm missed the measured one by 4 percentage points in the median, but by 19 to 28 in copper, TiN and AuAl₂, and in an earlier test by 38 in VN."}, "notes": ["The spectrum is that of independent particles, without local fields or spin–orbit coupling. The free electrons' damping isn't calculated, but taken as 0.1 eV. The transitions between bands are smeared by 0.1 eV, and their lifetimes, which would smooth peaks and dips, are left out.", "A reflectance is a flat surface's at normal incidence, and the colour is that of its mirror reflection in daylight. They and ε are means over polarisations. The film is free-standing and has that mean ε, and the sunlight is AM1.5G. The sphere is far smaller than the wavelength, and a value for a range is a mean over photon energy. The dip is the lowest clear local minimum from 390 to 750 nm, and its place is only rough.", "r²SCAN puts the filled d bands of Cu and Ag too high, so any transitions from them begin too low, in a true metal by some tenths of an eV.", "The lowest plasmon is taken as the first energy at which ε₁ rises through zero with an ε₂ under 2, or under 5 if that zero is sharp. The strongest peak of energy loss can lie far higher."], "structure": {"origin_choice": 2, "cell": {"a": 4.328, "c": 10.95}, "sites": [["Sr", "2c", 0.25, 0.25, 0.2307], ["Cu", "2a", 0.75, 0.25, 0], ["Ag", "2c", 0.25, 0.25, 0.6465], ["As", "2b", 0.75, 0.25, 0.5], ["As", "2c", 0.25, 0.25, 0.8815]], "relaxed_in": "r²SCAN", "starting_structure": "a calculated one from the Open Quantum Materials Database"}, "values": {"unscreened_plasma_energy_of_free_electrons_eV": 4.5, "least_unscreened_plasma_energy_over_polarisations_eV": 1.5, "polarisation_of_plasmon_and_onset": "across c", "lowest_plasmon_eV": 1.93, "interband_onset_eV": null, "width_of_clear_window_above_plasmon_eV": 0.0, "reflectance_percent": {"450 nm": 41, "550 nm": 35, "633 nm": 25, "650 nm": 32}, "permittivity_at_633_nm": {"ε1": 7.1, "ε2": 2.9}, "dip_in_reflectance": {"wavelength_nm": 620, "reflectance_percent": 24}, "interband_ε2": {"0.5 eV": 39, "0.75 eV": 18, "1 eV": 9.5, "1.25 eV": 5.7, "1.5 eV": 4.2, "2 eV": 3.1, "3 eV": 12, "5 eV": 7.2}, "colour_CIELAB": {"L*": 64, "a*": -6, "b*": -9, "C*": 11}, "sunlight_absorbed_by_an_opaque_piece_percent": 48, "daylight_through_a_10_nm_film_percent": 42, "width_of_hyperbolic_range_eV": 1.03, "absorption_of_a_small_sphere_in_water_um2_per_um3": {"400 to 700 nm": 16, "700 to 1350 nm": 9.2}, "mean_interband_ε2_from_800_to_2500_nm": 14}, "ground_state": {"method": "r²SCAN", "program": "dft", "energy_above_hull_meV_per_atom": 78, "magnetic_order": "none"}, "notes_on_the_results": {"notes": ["The free electrons' plasma energy is 4.50 eV (5.4 across c and 1.5 along c). The plasmon is given for light polarised across c, where the crystal conducts best. With the transitions between bands, the lowest plasmon lies at 1.93 eV, where that polarisation's ε₁ rises through zero and ε₂, with the free electrons' part, is 2.4. With such a loss a zero counts only if its width is under a fifth of its energy, and this one's width is 0.21 eV, which depends on the assumed damping. By axis, the lowest plasmons are: 1.93 eV across c and none under 8 eV (a zero at 0.61 eV is too damped) along c.", "Up to 8 eV, the mean ε₂ of the transitions between bands has a local peak of 13 at 2.6 eV. For light polarised across c, the ε₂ of the transitions between bands is already over 1 at 0.3 eV, the lowest energy that is looked at, so no onset is given. It is over 1 at the plasmon, so no clear window, in which it would stay under 1, opens there.", "At 633 nm, by axis, ε is 0.64 + 2.5i across c and 20 + 3.8i along c. Depending on the polarisation, it reflects 17% across c and 41% along c, a contrast of 24 points.", "Between 0.5 and 5 eV, a small sphere of it in water absorbs with its most prominent peak at 1.79 eV, where its cross-section for each volume is 47 μm² per μm³ and ε is −3.2 + 2.7i for the polarisation that absorbs most. By 5 eV that cross-section has risen further, to 62. The sphere's plasmon needs ε₁ near −3.5 and a small ε₂.", "From 0.78 eV to 1.81 eV the crystal is hyperbolic: ε₁ is negative for one polarisation and positive for another, and in both larger in size than ε₂. The loss matters least at 1.36 eV, where ε is −15 + 6.2i across c and 13 + 5.1i along c. Its lower end is set by the positive ε₁, and just beyond it ε is 5.3 + 5.4i along c. Its upper end is set by the negative ε₁, and just beyond it ε is −2.6 + 2.6i across c."]}, "run_times": {"this_property": ["r²SCAN single point with independent-particle optics (10 atoms, 294 k-points, 147-point k-mesh for the optics, 149 bands, k·p interpolation between the k-points): 66 s on 4 vCPUs (AMD EPYC)."]}}